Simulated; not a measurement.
{"formula": "BaCaMgAsP", "space_group": "Cmc2_1", "property": "Seebeck coefficient against doping and temperature", "of": {"carriers": "holes"}, "method": {"name": "Boltzmann equation at a constant relaxation time, on HSE06's bands with spin–orbit coupling, as our own script fitted them to its levels and r²SCAN's", "program": "The DFT code and BoltzTraP2 26.3.1", "known_error": "In our only tests with gaps over 1 eV in r²SCAN, on three oxides and TiCoSb, whose gaps reach 2.2 eV, it fell short of all 14 measured coefficients, typically by a third. Our checks add no k-points between the lines that a note describes, so a value can occasionally be off by several times what they show, above all where many bands cross near an edge, as in a supercell."}, "notes": ["Each mass is that of one parabolic band with as many holes and the same conductivity or Seebeck coefficient.", "The values without an axis are for grains of all orientations side by side.", "While one sign of carrier conducts, the coefficient depends on how the relaxation time changes with energy, and not on its length. The second set of values has scattering in proportion to the density of states, which in doped crystals missed measurements by more, nearly always falling short, and sometimes had the wrong sign.", "The highest power factor is sought among the dopings of 10¹⁷ to 10²¹ per cm³ that give the coefficient the carriers' own sign, and leave the Fermi level within 0.5 eV of the gap.", "Doping only moves the Fermi level in the static crystal's bands, which is crude at 10²¹ per cm³. Phonon drag and polarons are left out, and whether the crystal can be so doped or so heated isn't calculated."], "caution": "The crystal's structure or ground state is in some doubt; see the notes after the results.", "structure": {"cell": {"a": 4.394, "b": 17.381, "c": 7.118}, "sites": [["Ba", "4a", 0, 0.2018, 0], ["Ca", "4a", 0, 0.0287, 0.309], ["Mg", "4a", 0, 0.4066, 0.1412], ["As", "4a", 0, 0.4443, 0.5171], ["P", "4a", 0, 0.1613, 0.5511]], "relaxed_in": "r²SCAN+rVV10", "starting_structure": "a calculated one from the Open Quantum Materials Database"}, "values": {"net_doping_per_cm3": [1e+18, 1e+19, 1e+20, 1e+21], "seebeck_coefficient_microvolt_per_K": {"300 K": [427, 238, 98, 27], "600 K": [541, 346, 170, 56], "900 K": [606, 410, 223, 85]}, "seebeck_coefficient_with_scattering_by_density_of_states_microvolt_per_K": {"300 K": [360, 171, 36, 1], "600 K": [459, 264, 95, 8], "900 K": [522, 326, 144, 21]}, "seebeck_coefficient_by_axis_microvolt_per_K": {"a": {"300 K": [433, 244, 102, 45], "600 K": [552, 357, 183, 85], "900 K": [628, 434, 250, 122]}, "b": {"300 K": [408, 216, 56, 85], "600 K": [497, 301, 125, 146], "900 K": [589, 394, 223, 180]}, "c": {"300 K": [429, 240, 102, 16], "600 K": [543, 348, 171, 36], "900 K": [602, 405, 216, 57]}}, "conductivity_over_relaxation_time_1e18_per_ohm_m_s": {"300 K": [0.059, 0.57, 4.8, 27], "600 K": [0.048, 0.47, 4.2, 26], "900 K": [0.04, 0.4, 3.7, 25]}, "conductivity_over_relaxation_time_by_axis_1e18_per_ohm_m_s": {"a": {"300 K": [0.03, 0.3, 2.6, 20], "600 K": [0.026, 0.26, 2.4, 20], "900 K": [0.023, 0.23, 2.2, 20]}, "b": {"300 K": [0.021, 0.2, 1.2, 4.6], "600 K": [0.013, 0.12, 0.89, 5.6], "900 K": [0.009, 0.088, 0.75, 6.7]}, "c": {"300 K": [0.13, 1.2, 11, 57], "600 K": [0.1, 1.0, 9.4, 54], "900 K": [0.087, 0.86, 8.1, 48]}}, "undoped_seebeck_coefficient_microvolt_per_K": {"600 K": -244, "900 K": -203}, "undoped_seebeck_coefficient_with_scattering_by_density_of_states_microvolt_per_K": {"600 K": -546, "900 K": -431}, "undoped_seebeck_coefficient_by_axis_microvolt_per_K": {"a": {"600 K": -893, "900 K": -638}, "b": {"600 K": -458, "900 K": -370}, "c": {"600 K": 652, "900 K": 438}}, "undoped_conductivity_over_relaxation_time_1e18_per_ohm_m_s": {"600 K": 1.5e-05, "900 K": 0.0017}, "undoped_conductivity_over_relaxation_time_by_axis_1e18_per_ohm_m_s": {"a": {"600 K": 2.2e-05, "900 K": 0.0027}, "b": {"600 K": 4.9e-06, "900 K": 0.00053}, "c": {"600 K": 1.7e-05, "900 K": 0.002}}, "undoped_carriers_of_each_sign_per_cm3": {"600 K": 120000000000000.0, "900 K": 1.6e+16}, "fermi_level_below_the_valence_band_top_eV": {"300 K": [-0.06, 0.0, 0.11, 0.36], "600 K": [-0.19, -0.07, 0.08, 0.35], "900 K": [-0.35, -0.17, 0.03, 0.33]}, "conductivity_mass_in_electron_masses": {"300 K": [0.48, 0.49, 0.58, 1.0], "600 K": [0.59, 0.6, 0.67, 1.1], "900 K": [0.71, 0.71, 0.77, 1.1]}, "seebeck_mass_in_electron_masses": {"300 K": [0.6, 0.62, 0.75, 0.91], "600 K": [0.72, 0.73, 0.79, 0.95], "900 K": [0.8, 0.81, 0.84, 1.0]}, "highest_power_factor_over_relaxation_time_1e10_W_per_m_K2_s": {"300 K": 4.6, "600 K": 13, "900 K": 21}, "doping_at_that_power_factor_per_cm3": {"300 K": 9e+19, "600 K": 2e+20, "900 K": 3e+20}, "seebeck_coefficient_at_that_power_factor_microvolt_per_K": {"300 K": 101, "600 K": 141, "900 K": 149}, "gap_of_these_bands_eV": 1.29}, "ground_state": {"method": "r²SCAN+rVV10", "program": "dft", "energy_above_hull_meV_per_atom": 4, "magnetic_order": "none"}, "notes_on_the_results": {"notes": ["The bands are r²SCAN's, corrected by a fit to HSE06's own levels at 42 k-points. Near the edges the fit misses a point that is left out of it by about 3 meV, on average.", "The bands have a gap of 1.29 eV, against a gap of 1.04 eV in r²SCAN with spin–orbit coupling.", "Within 0.3 eV of their top, the valence bands have maxima at Γ (one valley) and at Γ (one valley, 0.30 eV lower).", "The sums count the calculated bands' states within 1.2 eV of the band edges, with BoltzTraP2's limit on the Fermi function's argument (fd._FD_XMAX) set to 60. For the second set, our script finds the mean squared velocity at each energy in bins of 0.005 meV, on up to eight randomly shifted k-meshes.", "BoltzTraP2 interpolated the bands from 335 k-points that symmetry leaves distinct, and misses further points near the edges by about 1 meV. The crystal's lattice planes lie up to 8.7 Å apart, so each k-point near a band edge was put on a line of 12 across the zone, at right angles to those planes. As a check, the sums were repeated with lines of half as many, and with a Fourier series that is smoother from one line to the next, each time with other random shifts. That changes the given tables of Seebeck coefficients and conductivities by 1% or less, with a coefficient's size taken as at least 86 μV/K and at most 500.", "The undoped values hang on the gap, and the coefficient above all on the assumption that electrons and holes have the same relaxation time. At 600 and 900 K they hold only for a perfect crystal, since a real one's defects can outnumber so few carriers. At 300 K so few carriers cross the gap that they aren't given.", "The remaining notes are on the crystal's structure and ground state.", "At its size, the gap in r²SCAN+rVV10 is typically 20 to 40% too narrow, by our tests, and can be under half the real one."]}, "run_times": {"this_property": ["r²SCAN single point, 2 runs (10 atoms): 15 s (40 k-points) and 27 s (162 k-points) on 4 vCPUs (AMD EPYC).", "r²SCAN single point with band energies, 2 runs (10 atoms, 40 k-points): 12 s (bands at 8 k-points) and 29 s (bands at 63 k-points) on 4 vCPUs (AMD EPYC).", "r²SCAN+SOC single point with band energies, 6 runs (10 atoms, 40 k-points): from 11 s (bands at 4 k-points) to 44 s (bands at 86 k-points) on 16 vCPUs (AMD EPYC), summing to 2.7 min.", "Gaussian-process model of a hybrid's correction to the bands, 3 runs: 2 s each on 4 vCPUs (AMD EPYC), summing to 6 s.", "HSE06+SOC single point with band energies, 3 runs (10 atoms, 36 k-points, light settings): from 2.2 min (bands at 9 k-points) to 3.4 min (bands at 12 k-points) on 16 vCPUs (AMD EPYC), summing to 8.1 min.", "r²SCAN+SOC single point with band energies, 2 runs (10 atoms, 40 k-points): 81 s (bands at 72 k-points) and 86 s (bands at 71 k-points) on 16 vCPUs (Intel Xeon).", "BoltzTraP2, band interpolation and Boltzmann transport, 3 runs (10 atoms, 16 bands): from 13 s (246 irreducible k-points) to 20 s (335 irreducible k-points) on 4 vCPUs (AMD EPYC), summing to 51 s.", "BoltzTraP2, band interpolation and search for valleys (10 atoms, 16 bands, 198 irreducible k-points): 4 s on 4 vCPUs (AMD EPYC).", "Together these used 3.8 vCPU-hours."]}}